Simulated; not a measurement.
{"formula": "Ba3Bi2InO9", "space_group": "P-3m1", "property": "electric field gradients and quadrupole couplings", "method": {"name": "r²SCAN", "program": "dft", "known_error": "In our tests on 74 crystals, 83 quadrupole couplings of various elements lay typically 10% from the measured ones, and within 25% four times in five, though small ones can be far off."}, "notes": ["Spin–orbit coupling is left out, which can move the gradients at and beside Bi and In. In our tests it moved some heavy elements' by next to nothing, and Bi's in Bi₂Se₃ by over half."], "caution": "Some of these results are doubtful; see the notes after them.", "structure": {"cell": {"a": 6.048, "c": 7.417}, "sites": [["Ba", "1a", 0, 0, 0], ["Ba", "2d", "1/3", "2/3", 0.338], ["Bi", "2d", "1/3", "2/3", 0.8274], ["In", "1b", 0, 0, 0.5], ["O", "3e", 0.5, 0, 0], ["O", "6i", 0.1667, 0.8333, 0.6678]], "relaxed_in": "r²SCAN", "starting_structure": "a calculated one from the Alexandria database"}, "values": {"sites": null}, "ground_state": {"method": "r²SCAN", "program": "dft", "energy_above_hull_meV_per_atom": 0, "magnetic_order": "none"}, "notes_on_the_results": {"notes": ["The gradients are for atoms at rest. Vzz is the tensor's principal value of largest size, in 10²¹ V/m², and η its asymmetry. C_Q is the size of eQVzz/h, for ²⁰⁹Bi, which has spin 9/2 and Q = −422 mb (arXiv:2503.19488). A site's number counts its element's sites in the structure's order. None is given as a value, since a gradient at Bi didn't settle.", "The gradient at Bi didn't settle, since its Vzz of about −0.03 changes by 0.10 on a coarser mesh of k-points.", "Vzz at other sites: Ba1 −1.90, Ba2 +1.14, In −0.78, O1 +13.5, O2 +11.2.", "At another element's site that isn't called unsure, a coarser mesh of k-points may change the gradient by up to a quarter, or by 0.04 × 10²¹ V/m² where it is small.", "The remaining notes are on the crystal's structure and ground state.", "By the formula's charges, its Bi has a partly filled s shell, so in the real crystal those ions may split into two valences and open a gap. In our tests BaBiO₃, SrBiO₃ and BiO₂ were metals with one Bi site, but had gaps in lower forms with two."]}, "run_times": {"this_property": ["r²SCAN single point with electric field gradients, 2 runs (15 atoms, 800 eV cutoff): 15 s (448 k-points) and 30 s (972 k-points) on 16 vCPUs (AMD EPYC)."]}}